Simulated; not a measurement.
{"formula": "Ag2Al2SeS3", "space_group": "C2", "property": "Seebeck coefficient against doping and temperature", "of": {"carriers": "holes"}, "method": {"name": "Boltzmann equation at a constant relaxation time, on r²SCAN's bands with spin–orbit coupling", "program": "The DFT code and BoltzTraP2 26.3.1"}, "notes": ["BoltzTraP2 interpolated the bands from 327 k-points that symmetry leaves distinct, and misses further points near the edges by about 1 meV.", "Each mass is that of one parabolic band with as many holes and the same conductivity or Seebeck coefficient.", "The values without an axis are for grains of all orientations side by side. In so low a symmetry the axes are the conductivity's principal ones, which are found anew at each doping and temperature.", "While one sign of carrier conducts, the coefficient depends on how the relaxation time changes with energy, and not on its length. The second set of values has scattering in proportion to the density of states, which in doped crystals missed measurements by more, nearly always falling short, and sometimes had the wrong sign.", "Doping only moves the Fermi level in the static crystal's bands, which is crude at 10²¹ per cm³. Phonon drag and polarons are left out, and whether the crystal can be so doped or so heated isn't calculated.", "The remaining notes are on the crystal's structure and ground state.", "r²SCAN puts Cu's and Ag's filled d levels too high, so such a compound's gap is typically 0.6 to 1.1 eV too narrow, and can close."], "caution": "Some of these results are doubtful; see the notes after them.", "structure": {"cell": {"a": 11.923, "b": 5.751, "c": 5.847, "beta": 118.53}, "sites": [["Ag", "4c", 0.1339, 0, 0.871], ["Al", "4c", 0.127, 0.5177, 0.3822], ["Se", "2a", 0, 0.2957, 0], ["S", "2b", 0, 0.7198, 0.5], ["S", "4c", 0.2508, 0.267, 0.7026]], "relaxed_in": "r²SCAN", "starting_structure": "a calculated one from the Open Quantum Materials Database"}, "values": {"net_doping_per_cm3": [1e+18, 1e+19, 1e+20, 1e+21], "seebeck_coefficient_microvolt_per_K": {"300 K": [706, 508, 316, 146], "600 K": [784, 585, 387, 191], "900 K": [812, 614, 415, 216]}, "seebeck_coefficient_with_scattering_by_density_of_states_microvolt_per_K": {"300 K": [565, 368, 186, 70], "600 K": [713, 515, 320, 148], "900 K": [779, 581, 384, 196]}, "seebeck_coefficient_by_axis_microvolt_per_K": {"best conducting": {"300 K": [712, 514, 321, 146], "600 K": [783, 584, 386, 189], "900 K": [809, 610, 412, 212]}, "second": {"300 K": [713, 516, 324, 153], "600 K": [790, 592, 394, 197], "900 K": [818, 620, 421, 222]}, "third": {"300 K": [689, 491, 300, 135], "600 K": [776, 578, 380, 186], "900 K": [808, 609, 411, 212]}}, "conductivity_over_relaxation_time_1e18_per_ohm_m_s": {"300 K": [0.015, 0.15, 1.4, 12], "600 K": [0.0098, 0.098, 0.97, 8.8], "900 K": [0.0074, 0.074, 0.74, 6.8]}, "conductivity_over_relaxation_time_by_axis_1e18_per_ohm_m_s": {"best conducting": {"300 K": [0.017, 0.17, 1.7, 15], "600 K": [0.012, 0.12, 1.1, 10], "900 K": [0.0087, 0.087, 0.86, 8.0]}, "second": {"300 K": [0.015, 0.15, 1.5, 13], "600 K": [0.011, 0.11, 1.0, 9.6], "900 K": [0.0082, 0.082, 0.81, 7.6]}, "third": {"300 K": [0.012, 0.12, 1.2, 8.8], "600 K": [0.0072, 0.072, 0.71, 6.3], "900 K": [0.0053, 0.053, 0.53, 4.8]}}, "fermi_level_below_the_valence_band_top_eV": {"300 K": [-0.13, -0.07, -0.01, 0.06], "600 K": [-0.35, -0.23, -0.11, 0.02], "900 K": [-0.58, -0.4, -0.22, -0.03]}, "conductivity_mass_in_electron_masses": {"300 K": [1.9, 1.9, 2.0, 2.3], "600 K": [2.9, 2.9, 2.9, 3.2], "900 K": [3.8, 3.8, 3.8, 4.1]}, "seebeck_mass_in_electron_masses": {"300 K": [5.2, 5.2, 5.4, 5.9], "600 K": [4.7, 4.7, 4.7, 4.4], "900 K": [3.9, 3.9, 3.9, 3.7]}, "highest_power_factor_over_relaxation_time_1e10_W_per_m_K2_s": {"300 K": 26, "600 K": 32, "900 K": 32}, "doping_at_that_power_factor_per_cm3": {"300 K": 8e+20, "600 K": 1e+21, "900 K": 1e+21}, "seebeck_coefficient_at_that_power_factor_microvolt_per_K": {"300 K": 162, "600 K": 191, "900 K": 216}, "gap_of_these_bands_eV": 2.28}, "ground_state": {"method": "r²SCAN", "program": "dft", "energy_above_hull_meV_per_atom": 3, "magnetic_order": "none"}, "notes_on_the_results": {"notes": ["The bands have a gap of 2.28 eV, against a gap of 2.31 eV without spin–orbit coupling.", "Within 0.3 eV of their top, the valence bands have maxima at a point near k = (0.58, 0, −0.6) (2 valleys, with one spin), at a point near k = (0.69, 0, −0.31) (2 valleys, with one spin, 0.01 eV lower), at Γ (one valley, with one spin, 0.03 eV lower), at a point near k = (0.58, 0, −0.6) (2 valleys, with one spin, 0.04 eV lower) and further off at other points. Here k is in the reciprocal axes of the conventional cell. Valleys with a barrier of under 15 meV between them count as one. Where the coupling parts the spins, a valley that is named for a point may lie beside it.", "The highest power factor is sought among the dopings of 10¹⁷ to 10²¹ per cm³ that give the coefficient the carriers' own sign, and leave the Fermi level within 0.5 eV of the gap. At 600 and 900 K it is still rising at one of those limits."], "on_the_method": {"known_error": "In our only tests with gaps over 1 eV in r²SCAN, on three oxides and TiCoSb, whose gaps reach 2.2 eV, it fell short of all 14 measured coefficients, typically by a third."}}, "run_times": {"this_property": ["r²SCAN+SOC single point with band energies, 3 runs (8 atoms, 60 k-points): from 14 s (bands at 42 k-points) to 47 s (bands at 245 k-points) on 16 vCPUs (AMD EPYC), summing to 79 s.", "BoltzTraP2, band interpolation and Boltzmann transport (8 atoms, 14 bands, 327 irreducible k-points): 8 s on 4 vCPUs (AMD EPYC).", "BoltzTraP2, band interpolation and search for valleys (8 atoms, 14 bands, 327 irreducible k-points): 4 s on 4 vCPUs (AMD EPYC).", "Together these used 22 vCPU-minutes."]}}